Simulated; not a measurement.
{"material": "amorphous Si₇₀P₁₆Mg₁₄ oxide", "nominal_atomic_percent": {"Mg": 4.76, "O": 65.99, "P": 5.44, "Si": 23.81}, "how_its_cells_were_made": "The learned potential PET-MAD-S 1.6 cooled 6 melts of about 100 atoms (starting temperature 3600 to 4400 K) at 79 to 96 K/ps, with its pressure corrected to DFT's, to 45% of their starting temperature, and then to 300 K in a few ps. VASP, in r²SCAN+rVV10 without spin, then relaxed each glass's atoms and volume at 0 K. Springs kept the hot anions from pairing. So fast a quench leaves more disorder than a real glass has, and the composition may really crystallise or unmix.", "cells": 6, "density": {"method": "The volume that VASP's r²SCAN+rVV10 gave after the learned potential's quench.", "known_error": "It was 4% from the measured density (root mean square) in 45 oxide glasses and dense films.", "g_per_cm3": 2.39}, "thermal_conductivity": {"method": "Calculated by the harmonic theory of Allen and Feldman, in r²SCAN+rVV10 without spin, by our plane-wave PAW DFT code. That relaxed each cell's atoms again at its volume, to 0.003 eV/Å, and found its force constants by perturbation theory, at 500 eV and Γ. They were interpolated to 4×4×4 wavevectors, with the long-ranged forces of the Born charges. A mode's diffusivity sums its couplings to the others by the heat flux, and we gave that sum's delta function a Gaussian's standard deviation of 1.4 to 1.6 meV, which is four spacings of the lower half of the modes. The modes have Bose–Einstein statistics, and the structure is frozen at every temperature. Anharmonicity, the long free paths of sound waves, any electrons' heat and a film's interfaces are left out.", "known_error": "It usually reads low, and it failed its check on films. For about 55 bulk oxide glasses at room temperature, it gave a median 0.8 of the measured value, and 0.65 to 1.1 for eight in ten. About a quarter of those were measured as diffusivities, which we multiplied by our own heat capacities. For 19 oxide and nitride films the median was 0.8 too, but that range was 0.5 to 1.6, and it predicted the changes between one laboratory's films no better than assuming none. In–Zn and In–Ga–Zn oxides read 0.45 to 0.75, and no oxide of Hf or Zr could be checked. Other temperatures are nearly unchecked, and the cold values can be much lower still, as Si₃N₄'s was at 100 K.", "numerical_tests": "In tests on three to fourteen oxide cells each, other k-points, a higher cutoff or HSE06 moved the value at 300 K by under 2%. Twice the atoms moved Al₂O₃'s by 2%, and SiO₂'s by −1 ± 8%. VASP's force constants, with our own sum, agreed within 3% in two cells.", "cautions": ["Some of these results are doubtful; see the notes after them."], "at_300_k_w_per_m_k": 0.896, "its_standard_error_over_the_cells": 0.02, "by_cell_at_300_k_w_per_m_k": {"1": 0.905, "2": 0.924, "3": 0.829, "4": 0.898, "5": 0.957, "6": 0.861}, "thermal_diffusivity_at_300_k_mm2_per_s": 0.5, "by_temperature_w_per_m_k": {"100 K": 0.451, "150 K": 0.625, "200 K": 0.746, "250 K": 0.831, "300 K": 0.896, "400 K": 0.984, "500 K": 1.04, "600 K": 1.08}, "notes_on_the_results": {"cautions": ["In cell 3, some interpolated modes away from Γ are imaginary, and are left out."]}}, "minimum_thermal_conductivity": {"method": "Cahill and Pohl's formula, for comparison, with the speeds of sound from Voigt's averages of VASP's r²SCAN+rVV10 elastic constants. For those a learned potential proposed how the ions follow a strain.", "known_error": "For about 75 oxides and nitrides, the value at 300 K was a median 1.0 times the measured one, and 0.7 to 1.6 for eight in ten. Such cells' Young's moduli average about a fifth under the measured ones, so the speeds are probably a tenth low.", "longitudinal_and_transverse_speeds_km_per_s": [5.79, 3.41], "at_300_k_w_per_m_k": 1.0, "at_high_temperature_w_per_m_k": 1.2}, "thermodynamics": {"method": "Our harmonic sums over the same r²SCAN+rVV10 modes of our DFT code, at constant volume.", "known_error": "They weren't checked against measurements. They leave out anharmonicity, expansion, the glass transition and the configurational entropy.", "heat_capacity_j_per_g_k": {"100 K": 0.271, "150 K": 0.425, "200 K": 0.553, "250 K": 0.66, "300 K": 0.749, "400 K": 0.885, "500 K": 0.977, "600 K": 1.04}, "vibrational_entropy_at_300_k_j_per_k_and_mole_of_atoms": 14.5, "zero_point_energy_mev_per_atom": 102.0}, "vibrations": {"method": "Our sums over the same harmonic r²SCAN+rVV10 modes and Allen–Feldman diffusivities of our DFT code, with the cells pooled. A participation ratio is 1 where all atoms share a mode's energy equally.", "known_error": "They weren't checked against measurements. In four cells of various glasses, VASP's wavenumbers agreed within about 5 cm⁻¹ (root mean square). So small a cell describes the lowest band poorly, and overstates a localised mode's participation ratio.", "columns": ["per cent of the modes", "their mean diffusivity in mm²/s", "per cent of the conductivity at 300 K", "their mean participation ratio at Γ", "per cent of the infrared intensity at Γ, by the Born charges of every cell"], "by_wavenumber_per_cm": {"0 to 100": [6.2, 0.902, 18.4, 0.48, 0.2], "100 to 200": [12.1, 0.726, 27.8, 0.49, 0.7], "200 to 300": [11.9, 0.579, 20.4, 0.46, 1.5], "300 to 400": [13.1, 0.429, 14.8, 0.47, 4.6], "400 to 500": [12.2, 0.313, 8.8, 0.45, 11.7], "500 to 600": [6.9, 0.261, 3.5, 0.37, 4.5], "600 to 700": [4.8, 0.271, 2.0, 0.36, 2.5], "700 to 800": [6.1, 0.239, 1.8, 0.28, 4.4], "800 to 900": [5.0, 0.134, 0.7, 0.19, 4.5], "900 to 1000": [2.9, 0.067, 0.1, 0.09, 11.6], "1000 to 1100": [7.7, 0.166, 0.7, 0.19, 30.3], "1100 to 1200": [7.1, 0.246, 0.7, 0.21, 17.2], "1200 to 1300": [3.6, 0.218, 0.2, 0.11, 5.6], "1300 to 1400": [0.4, 0.029, 0.0, 0.02, 0.7]}}, "dielectric_response": {"method": "Perturbation theory in r²SCAN+rVV10 by our DFT code, on a shifted 2×2×2 mesh, with the ions' part from the harmonic modes at Γ. One soft mode can dominate that part in a cell, so these are medians over every cell.", "known_error": "These weren't themselves checked against measurements. In 356 oxide cells both constants were a median 2% above those of a method in VASP, whose static constant erred by about 25% against measured oxides. That one was 1.6 to 1.8 times too high for five of nine films with much La or Zr, and only 0.4 to 0.6 of the four highest measured constants, those of Nb₂O₅, SrTa₂O₆, LaLuO₃ and a bismuth borate.", "electronic_dielectric_constant": 2.26, "static_dielectric_constant": 4.82, "mean_born_charges_e": {"Mg": 2.03, "O": -1.6, "P": 3.4, "Si": 3.22}}, "run_times": ["r²SCAN+rVV10 relaxation, perturbation theory with a field and Allen–Feldman sums in our DFT code, 6 runs (96 to 103 atoms): 375 to 523 s each on 16 vCPUs (AMD EPYC)."]}